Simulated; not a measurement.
{"material": "amorphous Si₉₀B₁₀ oxynitride with 85% N", "family": "silicate glasses and oxynitrides", "design": {"base": "Si", "second": "B", "second_percent": 10, "third": null, "third_percent": 0, "fourth": null, "fourth_percent": 0, "nitrogen": 85}, "nominal_atomic_percent": {"B": 4.22, "N": 49.11, "O": 8.67, "Si": 38.0}, "method": "The learned potential PET-MAD-S 1.6 cooled 6 melts of about 102 atoms (starting temperature 4200 to 4400 K) at 110 to 120 K/ps, with its pressure corrected to DFT's, to 45% of their starting temperature, and then to 300 K in a few ps. r²SCAN+rVV10 then relaxed each glass's atoms and volume at 0 K. Springs kept the hot anions from pairing. So fast a quench leaves more disorder than a real glass has, and the composition may really crystallise or unmix. VASP then calculated the cells in r²SCAN+rVV10 at one k-point, without spin. A cell counts as relaxed if no force is over 0.15 eV/Å. A learned potential proposes how the ions follow a strain or a field, and directions in which it slides are pinned. That can leave one cell's modulus a fifth too high. The moduli are Voigt's averages, an upper bound. Neighbours are counted within 1.32 times the cation's usual distance to its three nearest anions, and their means are over the cations. The mean bond length averages each kind of bond's median. The formation energy is from the elements' crystals and molecules, whose runs had their own cutoff and k-meshes, with no correction. The electrons' responses are plain r²SCAN's. The spectrum is of independent electrons on a finer mesh, with the empty bands raised by HSE06's shift. Tauc's line is fitted where α is 30,000 to 200,000 per cm, and no gap is given where it ends well below the cells' lowest transitions. The index is at 633 nm, from ε∞ in a finite field, with that spectrum's dispersion.", "check_against_measurements": {"summary": "Against measurements on dense films and bulk glasses of oxides and oxynitrides, this method's mean error, and its root-mean-square error in a change, were: density 1% low and 5% (45 cases); Young's modulus 18% low and 21% (29 cases); index 1% high and 3% (34 cases); dielectric constant κ 3% low and 37% (76 cases); Tauc gap 13% low and 23% (31 cases, and 1 with no value). Over amorphous materials of all sorts, they were 1% high and 2% for 50 bond lengths, and 1% high and 13% for 53 coordination numbers. No formation energy or thermal conductivity was compared.", "properties": {"density": {"bar": "met", "least_change_taken_as_resolved": "12%"}, "Young's modulus": {"bar": "missed, with an error in a change of 21% (23% among films), against a bar of 11% and 64% for predicting no change", "least_change_taken_as_resolved": "26%"}, "refractive index": {"bar": "missed, with an error in a change of 4.1% among films, against a bar of 3.5% and 19% for predicting no change", "least_change_taken_as_resolved": "7%"}, "dielectric constant κ": {"bar": "missed, with an error in a change of 37% (45% among films), against a bar of 15% and 90% for predicting no change", "least_change_taken_as_resolved": "45%"}, "Tauc gap": {"bar": "missed, with an error in a change of 23%, against a bar of 9% and 39% for predicting no change", "least_change_taken_as_resolved": "26%"}, "mean bond length": {"bar": "missed, with an error in a change of 2.7% among films, against a bar of 2% and 22% for predicting no change", "least_change_taken_as_resolved": "4%"}, "mean coordination number": {"bar": "missed, with an error in a change of 13% (15% among films), against a bar of 10% and 69% for predicting no change", "least_change_taken_as_resolved": "17%"}}}, "density_g_per_cm3": {"mean": 2.896, "standard_error": 0.035, "cells": 6}, "youngs_modulus_gpa": {"mean": 224.187, "standard_error": 8.058, "cells": 6}, "refractive_index": {"mean": 1.971, "standard_error": 0.012, "cells": 4}, "static_dielectric_constant": {"mean": 7.765, "standard_error": 0.155, "cells": 4}, "tauc_gap_ev": {"mean": 4.239, "standard_error": 0.097, "cells": 4}, "mean_coordination": {"mean": 3.926, "standard_error": 0.005, "cells": 6}, "mean_bond_length_angstrom": {"mean": 1.706, "standard_error": 0.001, "cells": 6}, "formation_energy_ev_per_atom": {"mean": -1.272, "standard_error": 0.01, "cells": 6}, "reuss_lower_bound_on_youngs_modulus_gpa": 218.915, "neighbours": {"B": {"N": {"number": 2.692, "median_distance_angstrom": 1.46}, "O": {"number": 0.346, "median_distance_angstrom": 1.361}}, "N": {"B": {"number": 0.233, "median_distance_angstrom": 1.46}, "Si": {"number": 2.77, "median_distance_angstrom": 1.739}}, "O": {"B": {"number": 0.17, "median_distance_angstrom": 1.361}, "Si": {"number": 1.943, "median_distance_angstrom": 1.633}}, "Si": {"N": {"number": 3.582, "median_distance_angstrom": 1.739}, "O": {"number": 0.444, "median_distance_angstrom": 1.633}}}, "spectrum": {"note": "Near and below the gap it includes the defect states that so fast a quench leaves.", "photon_energy_ev": [3.2, 3.7, 4.2, 4.7, 5.2, 5.7, 6.2, 6.7, 7.2], "epsilon_2": [0.0, 0.009, 0.046, 0.163, 0.33, 0.575, 0.932, 1.435, 1.977]}, "notes_on_the_results": {"remarks": ["HSE06's highest filled and lowest empty levels at Γ, which may be a defect's, lie 3.58, 4.37, 3.91, 3.87 eV apart in the cells. It puts the six levels on each side of the gap 0.92 eV further apart, on average, than r²SCAN does.", "Tauc's line is fitted to the cells' mean r²SCAN spectrum of independent electrons, raised by that much, where α is 30,000 to 200,000 cm⁻¹. α first reaches 10,000 cm⁻¹ at 4.50 eV and 100,000 cm⁻¹ at 6.05 eV.", "The cells' own indices are 1.949, 1.952, 1.993, 1.989, and those cells' mean density is 2.934 g/cm³."]}, "run_times": ["melt and quench on the learned potential PET-MAD-S 1.6 (with VASP's single points, to correct its pressure), 6 runs (97 to 104 atoms): 5,908 to 11,233 s each on 4 vCPUs (AMD EPYC).", "r²SCAN+rVV10 relaxation in VASP, 6 runs (97 to 104 atoms): 244 to 436 s each on 16 vCPUs (AMD EPYC, Intel Xeon).", "r²SCAN response to a field in VASP, 4 runs (97 to 104 atoms): 385 to 1,206 s each on 16 vCPUs (AMD EPYC, Intel Xeon).", "r²SCAN+rVV10 force constants in VASP, 4 runs (97 to 104 atoms): 518 to 547 s each on 16 vCPUs (AMD EPYC).", "r²SCAN+rVV10 elastic constants in VASP, 6 runs (97 to 104 atoms): 432 to 785 s each on 16 vCPUs (AMD EPYC, Intel Xeon).", "HSE06 levels in VASP, 4 runs (97 to 104 atoms): 72 to 151 s each on 16 vCPUs (AMD EPYC, Intel Xeon).", "r²SCAN optical spectrum in VASP, 4 runs (97 to 104 atoms): 232 to 619 s each on 16 vCPUs (AMD EPYC, Intel Xeon)."]}